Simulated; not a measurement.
{"formula": "SrPtRuO6", "space_group": "P312", "property": "electric field gradients and quadrupole couplings", "method": {"name": "r²SCAN", "program": "dft", "known_error": "In our tests on 74 crystals, none a known magnet or with a U, 83 quadrupole couplings lay typically 10% from the measured ones, but small ones can be far off, and in four salts with nearly degenerate d orbitals Fe's Mössbauer splittings were mostly 1.6 to 3 times too large."}, "notes": ["The gradients are for atoms at rest. Vzz is the tensor's principal value of largest size. A coupling is the size of eQVzz/h, for the isotope's tabulated quadrupole moment Q (Stone, IAEA, INDC(NDS)-0833, 2021).", "Spin–orbit coupling is left out, which can move the gradients at and beside Pt. In our tests it moved some heavy elements' by next to nothing, and Bi's in Bi₂Se₃ by over half.", "The gradients are those of the magnetic state, whose order, uneven filling of the orbitals or slight distortion can give a site a gradient or an asymmetry that the structure's symmetry forbids. Where it makes a site's atoms differ, the largest is given. An NQR line leaves out the hyperfine field of that order, which would split it.", "The remaining notes are on the crystal's structure and ground state.", "Without a U, r²SCAN can turn an insulating oxide or halide with moments into a metal.", "The magnetic orders were compared without spin–orbit coupling, which is strong on Ru, and can change which is lowest.", "r²SCAN can give a metal moments that are too large, or that the real one lacks, and can choose the wrong order."], "caution": "Some of these results are doubtful; see the notes after them.", "values": {"sites": {"Sr": {"Vzz_1e21_V_per_m2": -2.29, "asymmetry": 0.0, "isotope": "87Sr", "quadrupole_coupling_size_MHz": 16.9, "highest_NQR_line_MHz": 2.82}, "Pt": {"Vzz_1e21_V_per_m2": null}, "Ru": {"Vzz_1e21_V_per_m2": 2.03, "asymmetry": 0.0, "isotope": "101Ru", "quadrupole_coupling_size_MHz": 22.6, "highest_NQR_line_MHz": 6.79}, "O": {"Vzz_1e21_V_per_m2": 7.55, "asymmetry": 0.93, "Vzz_axis": "at 63° to its shortest bond (to Ru)", "isotope": "17O", "quadrupole_coupling_size_MHz": 4.68, "highest_NQR_line_MHz": 1.25}}}, "structure": {"cell": {"a": 5.238, "c": 5.268}, "sites": [["Sr", "1a", 0, 0, 0], ["Pt", "1d", "1/3", "2/3", 0.5], ["Ru", "1f", "2/3", "1/3", 0.5], ["O", "6l", 0.381, 0.0072, 0.2985]], "relaxed_in": "r²SCAN", "starting_structure": "a calculated one from the Alexandria database"}, "ground_state": {"method": "r²SCAN", "program": "dft", "energy_above_hull_meV_per_atom": 34, "magnetic_order": "ferromagnetic"}, "notes_on_the_results": {"notes": ["In 10²¹ V/m², Vzz comes out as −1.98 (asymmetry 0.00) at Pt. That isn't given as a value, since it's what is left of large parts that cancel, on which our codes have disagreed.", "By Löwdin's projections, O's p orbital along the axis of Vzz holds 1.51 electrons, and the two across it 1.67 each on average. These counts move charge from anions to cations, so they compare only between sites with like neighbours, and to about 0.03 electron. In our tests an imbalance of under 0.2 electron followed the gradient poorly.", "At Sr and Ru, a coarser mesh of k-points may change the gradient by up to a quarter, or by 0.04 × 10²¹ V/m² where it is small.", "Where the asymmetry is near 1, Vzz's sign and axis say little.", "The remaining notes are on the crystal's structure and ground state.", "The Ru ions lie on a symmetry axis and, by a rough count from the net moment, may have their d level partly filled. Uniform strains that split it led to no clearly lower state, but no run started from a Jahn–Teller distortion that alternates from ion to ion. So r²SCAN could have missed a gap that needs such a distortion, or an order of the orbitals or charges."]}, "run_times": {"this_property": ["r²SCAN single point with electric field gradients, 2 runs (9 atoms, spin-polarised): 52 s (12×12×12 k-mesh) and 99 s (16×16×16 k-mesh) on 16 vCPUs (AMD EPYC).", "r²SCAN single point (9 atoms, 1,536 k-points, spin-polarised): 57 s on 16 vCPUs (AMD EPYC).", "Together these used 55 vCPU-minutes."]}}